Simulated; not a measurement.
{"formula": "Cs2IrF7", "space_group": "C2/c", "property": "orbital make-up of the electronic states", "method": {"name": "r²SCAN, with Löwdin's projections of the states", "program": "our DFT code", "known_error": "In our tests on 61 crystals, our DFT code and VASP agreed within 0.05 eV on a centre and 1 point on a share nine times in ten, but another choice of orbitals often changes a share by 10 to 60% of itself, and typically moves a centre by 0.1 eV, or by 0.3 for an early metal's d and 0.7 for a metal's p."}, "notes": ["Our DFT code projects the states on free atoms' orbitals, made orthogonal by Löwdin's method, and our own script averages over energy, so counts and shares are approximate.", "A shell's centre is the mean energy of the middle 80% of its filled states, over all its element's atoms, and its marks are the means around their 10% and 90% points. Its count includes its share of the bonds, so a formally empty shell has one too.", "What a shell has below the lowest energy that is counted, as in the 2s bands of N, O and F, is left out, so its count can be short.", "Energies are from the valence-band top, and states are counted down to −12 eV, or −17 for Cs 5p. A shell may have gaps between its marks, so its centre is a mean and needn't be a level. Weight in a distant band can pull a mark far out, and the centre too.", "The shares of the highest filled and the lowest empty state are means over any states that are degenerate with them. Those within 0.3 eV can differ, since a flatter band nearby can outweigh that state.", "The rest of the states lies in shells that aren't named, such as most elements' outer s, or in no orbital, as between the atoms. Most metals' empty p shells aren't projected on, so their neighbours' counts and shares take in part of that weight.", "The empty d shell of Cs isn't projected on, so the other atoms' shares take in part of that weight.", "These states are calculated without spin–orbit coupling, which would split Cs 5p and Ir 5d.", "The remaining notes are on the crystal's structure and ground state.", "In our tests on compounds of Rh, Ir, Pd, Pt or Au with oxygen or a halogen, the gap in r²SCAN was typically 30 to 50% narrower than HSE06's, which may itself be too wide.", "With spin–orbit coupling a gap in r²SCAN is usually too narrow, so it needn't be nearer the real one than the gap without."], "values": {"filled_shells": {"Cs 5p": {"electrons_per_atom": 6.0, "centre_eV": -6.31, "lower_mark_eV": -7.0, "upper_mark_eV": -5.0}, "Ir 5d": {"electrons_per_atom": 6.1, "centre_eV": -3.94, "lower_mark_eV": -7.1, "upper_mark_eV": 0.0}, "F 2p": {"electrons_per_atom": 5.6, "centre_eV": -3.74, "lower_mark_eV": -6.5, "upper_mark_eV": -2.0}}, "shares_within_0.3_eV_of_the_valence_band_top_percent": {"Ir 5d": 57, "F 2p": 40, "the rest": 2}, "shares_within_0.3_eV_of_the_conduction_band_bottom_percent": {"Ir 5d": 56, "F 2p": 40, "the rest": 4}, "shares_of_the_highest_filled_state_percent": {"Ir 5d": 56, "F 2p": 42, "the rest": 2}, "shares_of_the_lowest_empty_state_percent": {"Ir 5d": 56, "F 2p": 40, "the rest": 4}}, "structure": {"cell": {"a": 14.977, "b": 6.304, "c": 10.453, "beta": 132.1}, "sites": [["Cs", "8f", 0.1705, 0.0387, 0.0836], ["Ir", "4e", 0, 0.4772, 0.25], ["F", "4e", 0, 0.17, 0.25], ["F", "8f", 0.0654, 0.2726, 0.7281], ["F", "8f", 0.0742, 0.3835, 0.1646], ["F", "8f", 0.1584, 0.4722, 0.4888]], "relaxed_in": "r²SCAN", "starting_structure": "a calculated one from the Alexandria database"}, "ground_state": {"method": "r²SCAN", "program": "our DFT code", "energy_above_hull_meV_per_atom": 23, "magnetic_order": "none"}, "notes_on_the_results": {"notes": ["The highest energy at which Cs 5p holds most of the states is −5.90 eV, and the next band begins 0.05 eV above that."]}, "run_times": {"this_property": ["Our DFT code, r²SCAN single point with density of states (20 atoms, 5×5×5 k-mesh, 10×10×10 k-mesh for the density of states): 93 s on 16 vCPUs (Intel Xeon)."]}}